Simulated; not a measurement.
{"formula": "Dy7Co4InGe12", "space_group": "P4/m", "property": "electric field gradients and quadrupole couplings", "method": {"name": "r²SCAN", "program": "our DFT code", "known_error": "In our tests on 74 crystals, 83 quadrupole couplings of various elements lay typically 10% from the measured ones, and within 25% four times in five, though small ones can be far off."}, "notes": ["The gradients are for atoms at rest. Vzz is the tensor's principal value of largest size. A coupling is the size of eQVzz/h, for the isotope's tabulated quadrupole moment Q (Stone, IAEA, INDC(NDS)-0833, 2021). A site's number counts its element's sites in the structure's order.", "Spin–orbit coupling is left out, which can move the gradients at and beside In. In our tests it moved some heavy elements' by next to nothing, and Bi's in Bi₂Se₃ by over half.", "In our tests on five metals of lanthanides with 4f in the core, each relaxed in both codes, our DFT code's and VASP's gradients at atoms other than the lanthanide and Pt differed by up to a quarter, and small ones and their asymmetries by more.", "Any hyperfine field from the 4f moments of Dy is left out.", "The remaining notes are on the crystal's structure and ground state.", "Dy is calculated as trivalent, with its 4f electrons held in the core, so their moment and levels are left out. Its PAW file is pslibrary's, regenerated with an added f projector that was set by agreement with VASP."], "caution": "Some of these results are doubtful; see the notes after them.", "values": {"sites": {"Dy1": {"Vzz_1e21_V_per_m2": null}, "Dy2": {"Vzz_1e21_V_per_m2": null}, "Dy3": {"Vzz_1e21_V_per_m2": null}, "Co": {"Vzz_1e21_V_per_m2": 3.37, "asymmetry": 0.41, "isotope": "59Co", "quadrupole_coupling_size_MHz": 34.2, "highest_NQR_line_MHz": 7.21}, "In": {"Vzz_1e21_V_per_m2": -10.7, "asymmetry": 0.0, "Vzz_axis": "along c", "isotope": "115In", "quadrupole_coupling_size_MHz": 200, "highest_NQR_line_MHz": 33.3}, "Ge1": {"Vzz_1e21_V_per_m2": -11.0, "asymmetry": 0.17, "isotope": "73Ge", "quadrupole_coupling_size_MHz": 52.0, "highest_NQR_line_MHz": 8.65}, "Ge2": {"Vzz_1e21_V_per_m2": 9.02, "asymmetry": 0.53, "isotope": "73Ge", "quadrupole_coupling_size_MHz": 42.7, "highest_NQR_line_MHz": 6.96}, "Ge3": {"Vzz_1e21_V_per_m2": 19.7, "asymmetry": 0.17, "isotope": "73Ge", "quadrupole_coupling_size_MHz": 93.3, "highest_NQR_line_MHz": 15.5}}}, "structure": {"cell": {"a": 10.315, "c": 4.167}, "sites": [["Dy", "1a", 0, 0, 0], ["Dy", "2f", 0, 0.5, 0.5], ["Dy", "4k", 0.3211, 0.3255, 0.5], ["Co", "4j", 0.1176, 0.7231, 0], ["In", "1c", 0.5, 0.5, 0], ["Ge", "4j", 0.1122, 0.2868, 0], ["Ge", "4j", 0.2124, 0.5152, 0], ["Ge", "4k", 0.0639, 0.8032, 0.5]], "relaxed_in": "r²SCAN", "starting_structure": "a measured one from the Crystallography Open Database"}, "ground_state": {"method": "r²SCAN", "program": "our DFT code", "energy_above_hull_meV_per_atom": 0, "magnetic_order_without_4f_moments": "none"}, "notes_on_the_results": {"notes": ["In 10²¹ V/m², Vzz comes out as +5.09 (asymmetry 0.00) at Dy1, −4.0 (asymmetry 0.39) at Dy2 and −6.12 (asymmetry 0.87) at Dy3. That isn't given as a value, since the 4f electrons are frozen as a round shell, which leaves out their own gradient.", "By Löwdin's projections, In's p orbital along the axis of Vzz holds 0.89 electrons, and the two across it 0.65 each on average. These counts move charge from anions to cations, so they compare only between sites with like neighbours, and to about 0.03 electron. In our tests such counts followed large changes of a gradient, but not always those of about 10%.", "At Co, Ge1, Ge2 and Ge3, a coarser mesh of k-points may change the gradient by up to a quarter, or by 0.04 × 10²¹ V/m² where it is small.", "Where the asymmetry is near 1, Vzz's sign and axis say little."]}, "run_times": {"this_property": ["Our DFT code, r²SCAN single point with electric field gradients, 2 runs (24 atoms): 82 s (192 k-points) and 86 s (450 k-points) on 16 vCPUs (Intel Xeon).", "Our DFT code, r²SCAN single point (24 atoms, 192 k-points): 65 s on 16 vCPUs (Intel Xeon).", "Together these used 62 vCPU-minutes."]}}